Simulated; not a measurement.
{"formula": "HfP2S6", "space_group": "R3", "property": "band gap under pressure", "method": {"name": "r²SCAN+rVV10, from cells of slightly less and more volume with the shape and atoms relaxed, at 0 K", "program": "dft", "known_error": "In our tests of r²SCAN on nine mostly stiff crystals without moments, the gap's dE/d ln V was on average 1.0 eV from the measured one and its dE/dP 7 meV per GPa, though a soft crystal's error per GPa can be many times that."}, "notes": ["Its molecules, chains or layers are only weakly bound to one another, so the modulus, and any slope per GPa, is rough.", "The slopes leave out spin–orbit coupling, which can change them.", "The remaining notes are on the crystal's structure and ground state.", "The gap in r²SCAN+rVV10 is typically 20 to 30% too narrow, by our tests."], "structure": {"cell": {"a": 6.117, "c": 19.374}, "sites": [["Hf", "3a", 0, 0, 0], ["P", "3a", 0, 0, 0.2765], ["P", "3a", 0, 0, 0.3893], ["S", "9b", -0.001, 0.3611, 0.751], ["S", "9b", 0.0008, 0.636, 0.5816]], "relaxed_in": "r²SCAN+rVV10", "starting_structure": "a calculated one from the Alexandria database"}, "values": {"gap_slope_with_pressure_meV_per_GPa": -138, "gap_slope_with_log_volume_eV": 2.58, "least_direct_gap_slope_with_log_volume_eV": 3.08, "hydrostatic_bulk_modulus_GPa": 18.7}, "ground_state": {"method": "r²SCAN+rVV10", "program": "dft", "energy_above_hull_meV_per_atom": 0, "band_gap_eV": 2.29, "band_gap_with_spin_orbit_eV": 2.23, "magnetic_order": "none"}, "notes_on_the_results": {"notes": ["With 2% less and more volume (steps of 0.02 in ln V), and the shape and atoms relaxed, the pressure changes by +0.41 and −0.34 GPa, which is a bulk modulus of 18.7 GPa. Each 1% of volume changes a by 0.19% and c by 0.63%.", "The r²SCAN+rVV10 gap changes by −52 meV when squeezed and by +51 meV when stretched, so dE/d ln V is 2.58 eV and dE/dP is −138.1 meV per GPa.", "The least direct gap changes by −62 meV when squeezed and by +61 meV when stretched, so its dE/d ln V is 3.08 eV and its dE/dP is −164.7 meV per GPa."]}, "run_times": {"this_property": ["r²SCAN+rVV10 relaxation in a fixed cell, 5 runs (9 atoms, 200 k-points): from 6 s (1 step) to 17 s (5 steps) on 16 vCPUs (AMD EPYC), summing to 60 s.", "r²SCAN+rVV10 single point with band energies, 3 runs (9 atoms): from 12 s (4×4×4 k-mesh, bands at 38 k-points) to 15 s (50 k-points, bands at 43 k-points) on 4 vCPUs (AMD EPYC), summing to 39 s.", "Together these used 19 vCPU-minutes."]}}